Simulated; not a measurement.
{"formula": "In2Po3", "space_group": "Imm2", "property": "band gap", "method": {"name": "HSE06, without phonons or spin–orbit coupling, but for the values that name the coupling", "program": "dft", "known_error": "In our tests HSE06 closed several narrow gaps, of up to 0.3 eV, and an optical one of 0.75 eV. A zero can also be false where the real crystal has a lower symmetry."}, "notes": ["The calculation keeps the crystal's symmetry, so it could miss a gap that needs orbitals or charges to order, or atoms to pair.", "The change that spin–orbit coupling makes to the gap is from HSE06 made self-consistent with it.", "A gap that the coupling opens usually lies between inverted bands.", "The remaining notes are on the crystal's structure and ground state.", "Nearly all the compounds of Po from which the hull is built are copies of like elements' compounds, so a missing competing phase is likelier than usual."], "caution": "The crystal's structure or ground state is in some doubt; see the notes after the results.", "structure": {"cell": {"a": 4.491, "b": 13.484, "c": 6.347}, "sites": [["In", "4d", 0, 0.161, 0], ["Po", "2a", 0, 0, 0.288], ["Po", "4d", 0, 0.3554, 0.201]], "relaxed_in": "r²SCAN+rVV10", "starting_structure": "a guess, made by putting other elements into another crystal's structure, with its cell estimated from like compounds, by learned potentials and a fit to DFT's volumes"}, "values": {"band_gap_eV": 0.0, "band_gap_with_spin_orbit_eV": 0.09}, "ground_state": {"method": "r²SCAN+rVV10", "program": "dft", "energy_above_hull_meV_per_atom": 8, "band_gap_eV": 0.0, "band_gap_with_spin_orbit_eV": 0.0, "magnetic_order": "none"}, "notes_on_the_results": {"notes": ["The bands touch, cross or nearly do, so any gap is under 0.05 eV.", "The band edges aren't followed once the gap has closed, so how far the bands overlap or have crossed is unknown.", "The remaining notes are on the crystal's structure and ground state.", "The ground state's bands, in r²SCAN+rVV10, touch or overlap only slightly, and that functional can close a real gap."]}, "run_times": {"this_property": ["HSE06 single point with band energies (5 atoms, 72 k-points, bands at 6 k-points): 18 s on 16 vCPUs (AMD EPYC).", "HSE06+SOC single point with band energies, 4 runs (5 atoms, 72 k-points): from 7.1 min (bands at 2 k-points) to 13 min (bands at 11 k-points) on 16 vCPUs, summing to 43 min.", "Together these used 11 vCPU-hours."]}}